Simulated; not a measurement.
{"formula": "Sr2PdBi3", "space_group": "Pmm2", "property": "electric field gradients and quadrupole couplings", "method": {"name": "r²SCAN+rVV10", "program": "our DFT code", "known_error": "In our tests on 74 crystals, 83 quadrupole couplings of various elements lay typically 10% from the measured ones, and within 25% four times in five, though small ones can be far off."}, "notes": ["The gradients are for atoms at rest. Vzz is the tensor's principal value of largest size. A coupling is the size of eQVzz/h, for the isotope's tabulated quadrupole moment Q (Stone, IAEA, INDC(NDS)-0833, 2021, and for Bi arXiv:2503.19488). A site's number counts its element's sites in the structure's order. The gradients are calculated with harder PAW data than usual, which can change the gradients at elements other than Bi by about a tenth.", "Spin–orbit coupling is left out, which can move the gradients at and beside Bi. In our tests it moved some heavy elements' by next to nothing, and Bi's in Bi₂Se₃ by over half.", "The gradient at Pd is what is left of large parts that cancel. In our repeats of gradients over 0.3 × 10²¹ V/m² that passed our other checks, our DFT code's and VASP's sizes differed by over a quarter at 3 of 36 sites of Pd and 12 of 55 of Pt."], "caution": "Some of these results are doubtful; see the notes after them.", "values": {"sites": {"Sr1": {"Vzz_1e21_V_per_m2": 0.66, "asymmetry": 0.53, "isotope": "87Sr", "quadrupole_coupling_size_MHz": 4.89, "highest_NQR_line_MHz": 0.796}, "Sr2": {"Vzz_1e21_V_per_m2": -1.45, "asymmetry": 0.53, "isotope": "87Sr", "quadrupole_coupling_size_MHz": 10.7, "highest_NQR_line_MHz": 1.74}, "Pd": {"Vzz_1e21_V_per_m2": -8.4, "asymmetry": 0.39, "isotope": "105Pd", "quadrupole_coupling_size_MHz": 134, "highest_NQR_line_MHz": 39.1}, "Bi1": {"Vzz_1e21_V_per_m2": -55.2, "asymmetry": 0.11, "Vzz_axis": "along a", "isotope": "209Bi", "quadrupole_coupling_size_MHz": 563, "highest_NQR_line_MHz": 93.8}, "Bi2": {"Vzz_1e21_V_per_m2": 27.0, "asymmetry": 0.14, "Vzz_axis": "along c", "isotope": "209Bi", "quadrupole_coupling_size_MHz": 275, "highest_NQR_line_MHz": 45.8}, "Bi3": {"Vzz_1e21_V_per_m2": -54.6, "asymmetry": 0.07, "Vzz_axis": "along a", "isotope": "209Bi", "quadrupole_coupling_size_MHz": 557, "highest_NQR_line_MHz": 92.8}}}, "structure": {"cell": {"a": 4.508, "b": 4.897, "c": 8.833}, "sites": [["Sr", "1a", 0, 0, 0], ["Sr", "1b", 0, 0.5, 0.4641], ["Pd", "1c", 0.5, 0, 0.2882], ["Bi", "1c", 0.5, 0, 0.5922], ["Bi", "1d", 0.5, 0.5, 0.1686], ["Bi", "1d", 0.5, 0.5, 0.8065]], "relaxed_in": "r²SCAN+rVV10", "starting_structure": "a calculated one from the Alexandria database"}, "ground_state": {"method": "r²SCAN+rVV10", "program": "our DFT code", "energy_above_hull_meV_per_atom": 116, "magnetic_order": "none"}, "notes_on_the_results": {"notes": ["By Löwdin's projections, Bi1's p orbital along the axis of Vzz holds 1.35 electrons, and the two across it 1.03 each on average; Bi2's p orbital along the axis of Vzz holds 1.11 electrons, and the two across it 1.28 each on average; Bi3's p orbital along the axis of Vzz holds 1.34 electrons, and the two across it 1.02 each on average. These counts move charge from anions to cations, so they compare only between sites with like neighbours, and to about 0.03 electron. In our tests such counts followed large changes of a gradient, but not always those of about 10%.", "At Sr1, Sr2 and Pd, a coarser mesh of k-points may change the gradient by up to a quarter, or by 0.04 × 10²¹ V/m² where it is small."]}, "run_times": {"this_property": ["Our DFT code, r²SCAN+rVV10 single point with electric field gradients, 2 runs (6 atoms, 800 eV cutoff): 47 s (900 k-points) and 1.7 min (1,980 k-points) on 16 vCPUs (Intel Xeon).", "Our DFT code, r²SCAN+rVV10 single point (6 atoms, 448 k-points): 58 s on 4 vCPUs (Intel Xeon).", "Together these used 44 vCPU-minutes."]}}